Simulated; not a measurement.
{"formula": "Cs(NH3)NH2", "space_group": "Pnma", "property": "point defect", "of": {"defect": "interstitial Cs"}, "method": {"name": "r²SCAN supercell at one k-point, searched from several starting structures in PBEsol, corrected for its size, and set against HSE06's band edges", "program": "VASP 6.6.1, with our DFT code for the band edges and the permittivity, and pydefect 0.10.1 for the correction"}, "notes": ["Charges from +1 to −1 were calculated, in a supercell of 128 atoms whose images lie 12.2 Å apart. There, at one mean-value k-point, away from Γ, VASP relaxed six defect structures with PBEsol, and then, with r²SCAN, the best at each charge that the defect held. A relaxation stops, often at its first step in the second functional, once it is predicted to gain under 4 meV more in the first or 8 meV in the second, and that gain is counted. One that runs out of steps may have up to 50 meV left. The size correction (after Kumagai and Oba) uses a static permittivity of 5.5 to 9.7 by axis.", "Only its likeliest places were calculated, so a lower one may have been missed. Only the nearest neighbours are listed, so longer bonds may be left out.", "The remaining notes are on the crystal's structure and ground state.", "The gap in r²SCAN is typically 20 to 30% too narrow, by our tests."], "caution": "Some of these results are doubtful; see the notes after them.", "values": {"stable_charges": null, "transition_levels": null, "formation_energy_with_fermi_level_at_valence_band_top_eV": null, "formation_energy_with_fermi_level_in_mid_gap_eV": null}, "structure": {"cell": {"a": 7.167, "b": 5.336, "c": 9.915}, "sites": [["Cs", "4c", 0.2205, 0.25, 0.071], ["N", "4c", 0.1426, 0.25, 0.376], ["N", "4c", 0.4945, 0.25, 0.7398], ["H", "4c", 0.1252, 0.25, 0.4784], ["H", "4c", 0.1362, 0.25, 0.756], ["H", "4c", 0.2849, 0.25, 0.3667], ["H", "8d", 0.0488, 0.5933, 0.2928]], "relaxed_in": "r²SCAN", "starting_structure": "a calculated one from the Materials Project"}, "ground_state": {"method": "r²SCAN", "program": "our DFT code", "energy_above_hull_meV_per_atom": 0, "magnetic_order": "none"}, "notes_on_the_results": {"notes": ["The band edges are HSE06's, by our DFT code, 3.9 eV apart. Aligned by the mean electrostatic potential, HSE06's valence-band top lies 0.62 eV below r²SCAN's, and its conduction-band bottom 0.17 eV above r²SCAN's, whose gap is 3.14 eV with the supercell's settings. Unless it is said below, a deep level stays put while those edges move, so its depth changes by that edge's shift.", "The defect's levels aren't settled, since at a charge of −1 the whole cell rearranged. Started from the same rearrangement, the perfect supercell gains nothing that matters in PBEsol, so the rearrangement is the defect's own, and reaches too far for this cell.", "The study goes on without counting those runs of the defect, so none of the numbers below is settled. That leaves no calculated state at a charge of −1, though one there may be stable. It may lie far lower, so any formation energy below may be far too high, and any charge beyond those that were calculated is a guess. As the Fermi level rises through the gap, the defect's charge goes from +1 to 0. (+1/0) is shallow: no deeper state of its electron was found, and a hydrogen-like model with a calculated band mass of 0.42 free-electron masses binds it by roughly 0.12 eV.", "At a charge of +1, it has 8 H at 2.64 to 3.30 Å, 3 N at 2.70 to 3.16 Å and 2 Cs at 3.45 to 3.48 Å, and one H atom has moved 1.9 Å away from it.", "Formation energy, not settled: 1.51 eV with the Fermi level in mid-gap (−0.45 eV at the valence-band top and 3.36 eV at the conduction-band bottom), with a chemical potential, counted from the element at 0 K, of −0.42 eV for Cs, in equilibrium with solid Cs₃(NH₃)₂(NH₂)₃ (structure by analogy) and solid Cs₃(NH₃)₄H₃ (structure by analogy). By these energies the crystal can't form from H₂ and N₂ at 1000 K and 1 bar (−0.71 eV for H and −1.03 eV for N), so the growth that needs the least of those gases is taken, whether or not it is the best. Where the energy is below zero, the defect would form until it had moved the Fermi level.", "At a charge of +1 and −1 at least one starting structure didn't settle, or rearranged the whole cell, and is left out.", "The remaining notes are on the crystal's structure and ground state.", "Learned potentials relaxed some other structures of this formula and put them higher, and DFT didn't calculate them, so one may still be lower."], "on_the_method": {"known_error": "This sort of defect wasn't checked systematically, but donors' levels deeper than 0.1 eV were 0.4 eV from measured ones on average, and anion vacancies' 0.6 eV; formation energies were 0.5 eV off for Schottky and Frenkel pairs, nearly all in halides, and a like calculation of neutral oxygen vacancies was 0.8 eV off."}}, "run_times": {"this_property": ["Our DFT code, r²SCAN single point (32 atoms, 36 k-points): 10 s on 4 vCPUs (Intel Xeon).", "Our DFT code, HSE06 single point with band energies (32 atoms, 18 k-points, bands at 2 k-points): 38 s on 16 vCPUs (AMD EPYC).", "Our DFT code, r²SCAN single point with band energies (32 atoms, 64 k-points, bands at 4 k-points): 4 s on 16 vCPUs (AMD EPYC).", "Our DFT code, r²SCAN DFPT Γ-point phonons, permittivity and Born charges with their ground state (32 atoms, 36 k-points, further k-points of its own for the field's response): 45 s on 16 vCPUs (AMD EPYC).", "pydefect, finite-size charge corrections, 6 runs: 2 to 3 s each on 4 vCPUs, summing to 13 s.", "Its runs, timed or not, include those on the perfect crystal, and any on an element, but not those behind its hull of competing phases."]}}